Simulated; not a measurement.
{"material": "A free film of α (corundum, R-3c) Al2O3 with (0001) faces, 8 layers of cations thick, at +2% biaxial strain, bare", "series": ["A free film of α (corundum, R-3c) Al2O3 with (0001) faces, 8 layers of cations thick, bare. What changes is the strain."], "method": "Plane-wave PAW DFT in VASP 6.6.1, with static nuclei and a 600 eV cutoff, on a neutral periodic film of Al16O24 with 14 Å of vacuum and a dipole correction. It was cut from the crystal's r²SCAN+rVV10 structure (indexed on a cell of 4.750, 4.750 and 12.963 Å at 90.0°, 90.0° and 120.0°), with a face of 4.845 × 4.845 Å at 60.0°. Energies are on a 3×3 k-mesh. Levels are on a 4×4 one with Γ, which can miss a band's edge, and so are HSE06's energies, as differences from r²SCAN+rVV10's. One-shot HSE06 is HSE06's energy and levels on r²SCAN+rVV10's orbitals, without self-consistency. There is no vibrational energy, substrate or electrode. The learned potential PET-MAD, with an electrostatic term of ours, relaxed 303 arrangements of a face on 2 cuts of the crystal, with the inside held, and then 15 whole films. With its steps, r²SCAN+rVV10 relaxed 1 structure. No larger cell was searched, and no other phase unless the film fell into it. Every atom was free, with no symmetry. The other functionals' values are single points on that structure and on its crystal's. By our own marks, a film keeps its phase if at most a twentieth of its middle layers' bonds break, as few are new, and as vectors they lie within 0.35 Å of the crystal's on average. A bond that moves by over 1.2 Å counts as broken.", "known_errors": ["r²SCAN+rVV10's bare surface energies, as means over Wulff shapes, against 17 measured on oxides, nearly all by calorimetry on powders: 28% off on average (our mark is 25%), and 7 are too large in size; the changes between them are 79% off (mark 50%), and 37 of 49 go the right way. This missed our marks. The measurements disagree too: monoclinic ZrO2 has 3.45 J/m² by its heat of solution (Radha et al., 2009), and 1.93 by that of adsorbing water (Drazin and Castro, 2015).", "r²SCAN+rVV10's shifts of the outer atoms, against 18 from diffraction on TiO2, Al2O3, MgO and ZnO: 64% off on average (our mark is 40%), and 12 are too large in size; 16 of 18 have the right sign. This missed our marks.", "The crystals' ionisation energies in HSE06, one-shot or self-consistent, against 9 from photoemission on oxides and GaN: 7% off on average (our mark is 10%), and 3 are too large in size; the changes between them are 71% off (mark 50%), and 24 of 27 go the right way. This missed our marks.", "A search with twice the effort, from another seed, found a lower form, by over 0.02 J/m², in 0 of 40 bare films that keep their phase. The largest gain was 0.00 J/m², or 0% of their mean surface energy.", "The records give the forms so found, but a film with no such start may have missed as much.", "In PBEsol, Quantum ESPRESSO's energies for each area differ from VASP's by 1.1% on average, in 82 of our bare films.", "On average over the 27 of our bare Al2O3 films that had both, one-shot HSE06 differs from self-consistent HSE06 by 0.2% in the energy for each area, +0.06 eV (+0.8%) in the ionisation energy and -0.01 eV (-0.2%) in the gap."], "thickness_at_the_crystal's_density_nm": 1.71, "r²SCAN+rVV10_phase": "Of the 72 bonds that its middle has as cut, it has broken 0, and it has made 0 new. As vectors they lie 0.04 Å from the crystal's. The coordination there is 5.8. So it keeps its phase.", "energies": {"about": "The film's energy over that of its crystal under the same strain, for the area of its two faces, so it's their mean.", "surface_energy_J_per_m2": {"r²SCAN+rVV10": 1.897, "r²SCAN": 1.672, "PBEsol": 1.619, "LDA": 1.784, "one-shot HSE06": 1.504, "spread_as_percent_of_the_main_value": 21}, "the_compound's_usual_phase": "α (corundum, R-3c)", "the_film's_energy_over_that_phase's_crystal_meV_per_cation": {"r²SCAN+rVV10": 332.4, "r²SCAN": 292.7, "PBEsol": 269.9, "LDA": 319.5, "one-shot HSE06": 267.0}, "its_own_crystal's_part_of_that_meV_per_cation": {"r²SCAN+rVV10": 31.6, "r²SCAN": 27.6, "PBEsol": 13.2, "LDA": 36.6, "one-shot HSE06": 28.5}}, "r²SCAN+rVV10_stress": {"about": "The film's stress beyond its crystal's, as the mean of its two faces. It's positive where a face would shrink, and x is along the cell's first axis.", "surface_stress_N_per_m": {"xx": -4.31, "yy": -4.31, "xy": 0.0}, "the_crystal's_own_GPa": {"xx": 11.48, "yy": 11.48, "xy": 0.0}}, "levels_eV": {"the_top's_vacuum_over_the_bottom's": {"r²SCAN+rVV10": -0.01, "r²SCAN": -0.01, "PBEsol": -0.01, "LDA": -0.01}, "about_the_edges": "Against the vacuum beside each face. The film's own edges are its last filled and first empty levels, wherever in the film they lie. The crystal's edges are those of the bulk, placed by the mean potential at the middle layers' cations, so they leave out surface states and confinement.", "the_film's_own_edges": {"r²SCAN+rVV10": {"top": {"ionisation_energy": 6.97, "electron_affinity": 1.35}, "bottom": {"ionisation_energy": 6.98, "electron_affinity": 1.36}, "gap": 5.63}, "one-shot HSE06": {"top": {"ionisation_energy": 7.8, "electron_affinity": 1.29}, "bottom": {"ionisation_energy": 7.81, "electron_affinity": 1.3}, "gap": 6.5}}, "the_crystal's_edges": {"r²SCAN+rVV10": {"top": {"ionisation_energy": 6.93, "electron_affinity": 0.38}, "bottom": {"ionisation_energy": 6.94, "electron_affinity": 0.39}, "gap": 6.55}, "one-shot HSE06": {"top": {"ionisation_energy": 7.74, "electron_affinity": 0.26}, "bottom": {"ionisation_energy": 7.74, "electron_affinity": 0.27}, "gap": 7.48}}}, "r²SCAN+rVV10_structure": {"about": "Coordinations are Hoppe's effective ones, with their weighted bond lengths. An anion's charge is Bader's, with its hydrogens'. A face's anions are those down to 1.2 Å under its outer layer of cations. As cut, each layer has cations at more than one height, and the spacings are between the layers' mean heights, not between single planes.", "space_group_within_0.05_A": "P-3", "its_cut_leaves_two_like_faces": true, "the_crystal": {"coordination": 5.8, "bond_A": 1.92, "bader_charge_e": 2.52, "anions": ["6 O on 4 cations at 1.93 Å, -1.68 e"]}, "layers_of_cations_from_the_top": {"coordination": [4.3, 5.9, 5.8, 5.8, 5.8, 5.8, 5.9, 4.3], "bond_A": [1.814, 1.921, 1.925, 1.92, 1.92, 1.925, 1.921, 1.814], "bader_charge_e": [2.49, 2.52, 2.52, 2.52, 2.52, 2.52, 2.52, 2.49]}, "spacings_between_them_A": [2.211, 2.16, 2.126, 2.161, 2.211], "their_changes_from_the_crystal's_percent": [-21.6, 3.3, 1.0, -0.7, 1.0, 3.3, -21.6], "each_face's_anions_and_any_foreign_ones_inside": {"top": ["3 O on 3 cations at 1.80 Å, -1.65 e"], "bottom": ["3 O on 3 cations at 1.80 Å, -1.65 e"]}, "cell_A": [[4.845, 0.0, 0.0], [2.422, 4.196, 0.0], [0.0, 0.0, 29.1]], "fractional_positions": {"Al": "0.9965 0.9967 0.7603; 0.3298 0.3300 0.7284; 0.6632 0.6633 0.7190; 0.9965 0.9966 0.6544; 0.3299 0.3300 0.6390; 0.6632 0.6633 0.5825; 0.9965 0.9966 0.5645; 0.3299 0.3300 0.5086; 0.6632 0.6633 0.4914; 0.9966 0.9966 0.4355; 0.3299 0.3299 0.4175; 0.6632 0.6633 0.3610; 0.9966 0.9966 0.3456; 0.3299 0.3299 0.2809; 0.6633 0.6633 0.2715; 0.9966 0.9966 0.2397", "O": "0.6507 0.9869 0.7572; 0.3520 0.6509 0.7572; 0.9868 0.3521 0.7572; 0.6411 0.3280 0.6845; 0.0205 0.6412 0.6845; 0.3279 0.0207 0.6845; 0.3013 0.6903 0.6102; 0.9981 0.3014 0.6102; 0.6902 0.9982 0.6102; 0.3582 0.9682 0.5367; 0.6633 0.3583 0.5367; 0.9681 0.6634 0.5367; 0.6349 0.0250 0.4633; 0.3298 0.6350 0.4633; 0.0250 0.3299 0.4633; 0.6918 0.3029 0.3897; 0.9950 0.6919 0.3897; 0.3029 0.9950 0.3897; 0.9726 0.3520 0.3155; 0.6652 0.9726 0.3155; 0.3520 0.6652 0.3155; 0.0063 0.6411 0.2428; 0.3424 0.0063 0.2428; 0.6411 0.3424 0.2428"}}, "run_times": ["a crystal's r²SCAN+rVV10 relaxation in VASP, with steps from PET-MAD, 2 runs (10 atoms): 409 to 462 s each on 8 vCPUs (AMD EPYC, Intel Xeon).", "a search of the faces with the learned potential PET-MAD, 3 runs (40 atoms): 111 to 131 s each on 16 vCPUs (AMD EPYC, Intel Xeon).", "a film's r²SCAN+rVV10 relaxation in VASP, with steps from PET-MAD (40 atoms): 433 s on 16 vCPUs (Intel Xeon).", "relaxations with the learned potential PET-MAD (40 atoms): 55 s on 8 vCPUs (AMD EPYC).", "a film's single points in VASP, in r²SCAN+rVV10, r²SCAN, PBEsol and the LDA, with Bader's charges by critic2 (40 atoms): 469 s on 16 vCPUs (AMD EPYC).", "a film's one-shot HSE06 single point in VASP, after one in r²SCAN+rVV10 (40 atoms): 815 s on 16 vCPUs (AMD EPYC).", "a crystal's single points in VASP, in r²SCAN+rVV10, r²SCAN, PBEsol and the LDA, with Bader's charges by critic2, 3 runs (10 atoms): 139 to 223 s each on 8 vCPUs (AMD EPYC, Intel Xeon).", "a crystal's one-shot HSE06 single point in VASP, after one in r²SCAN+rVV10, 2 runs (10 atoms): 135 to 145 s each on 16 vCPUs (AMD EPYC).", "a crystal's one-shot HSE06 single point in VASP, after one in r²SCAN+rVV10 (10 atoms): 212 s on 8 vCPUs (AMD EPYC)."]}